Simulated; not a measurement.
{"material": "amorphous Sb₅₀Ga₁₃Si₇S₃₀", "nominal_atomic_percent": {"Ga": 13.0, "S": 30.0, "Sb": 50.0, "Si": 7.0}, "how_its_cells_were_made": "A learned potential (a NEP) cooled 6 melts of about 100 atoms (starting temperature 1200 K) at 0.7 K/ps, under 0.3 GPa, and another, PET-MAD, annealed them. VASP, in r²SCAN+rVV10 without spin, then relaxed each glass's atoms and volume at 0 K. The melts were cooled under a load, which was chosen to bring six trial glasses near their measured densities. So fast a quench leaves more disorder than a real glass has, and the composition may really crystallise or unmix.", "caution": "Some of these results are doubtful; see the notes after them.", "cells": 6, "density": {"method": "The volume that VASP's r²SCAN+rVV10 gave after the learned potential's quench.", "known_error": "It was about 4% under the measured density in 32 chalcogenide glasses and films.", "g_per_cm3": 4.78}, "thermal_conductivity": {"method": "Calculated by the harmonic theory of Allen and Feldman, in r²SCAN+rVV10 without spin, by our plane-wave PAW DFT code. That relaxed each cell's atoms again at its volume, to 0.003 eV/Å, and found its force constants by perturbation theory, at 420 eV and Γ. They were interpolated to 4×4×4 wavevectors. The long-ranged forces of the Born charges are left out in every cell, and the levels there are smeared by 0.05 eV. A mode's diffusivity sums its couplings to the others by the heat flux, and we gave that sum's delta function a Gaussian's standard deviation of 0.44 to 0.48 meV, which is four spacings of the lower half of the modes. The modes have Bose–Einstein statistics, and the structure is frozen at every temperature. Anharmonicity, the long free paths of sound waves, any electrons' heat and a film's interfaces are left out.", "known_error": "It usually reads low, and it failed its check on changes. For about 35 chalcogenide glasses and films at room temperature, it gave a median of about 0.75 of the measured value, and 0.6 to 1.15 for eight in ten. Most bulk selenides read about 0.7, as did Ge₂Sb₂Te₅, the best-measured film, while one laboratory's films and two Te-rich glasses mostly read high. It followed the changes among bulk Ge–Ga–Se glasses, but among like tellurides it did worse than assuming none. Other temperatures are unchecked, and many such glasses soften or crystallise below 600 K.", "numerical_tests": "In tests on about ten chalcogenide cells, another k-point moved the value at 300 K by up to 4%, and the recommended 500 eV by about 1% at most. Leaving out the Born charges' forces lowered it by 2 to 6%. VASP's force constants, with our own sum, gave 7% more in one cell. Twice the atoms moved GeSe₂'s by −1 ± 3%.", "at_300_k_w_per_m_k": 0.159, "its_standard_error_over_the_cells": 0.005, "by_cell_at_300_k_w_per_m_k": {"1": 0.155, "2": 0.138, "3": 0.175, "4": 0.158, "5": 0.161, "6": 0.166}, "thermal_diffusivity_at_300_k_mm2_per_s": 0.118, "by_temperature_w_per_m_k": {"100 K": 0.143, "150 K": 0.152, "200 K": 0.156, "250 K": 0.158, "300 K": 0.159, "400 K": 0.16, "500 K": 0.161, "600 K": 0.161}, "notes_on_the_results": {"cautions": ["Cell 3: Its response to a field was very uneven, or off by over 10% by the program's estimate, so it was run again without the field."]}}, "minimum_thermal_conductivity": {"method": "Cahill and Pohl's formula, for comparison, with the speeds of sound from Voigt's averages of VASP's r²SCAN+rVV10 elastic constants. For those a learned potential proposed how the ions follow a strain.", "known_error": "It reads high. For about 35 chalcogenides, the value at 300 K was a median 1.3 times the measured one, and 1.1 to 2.1 for eight in ten. Such cells' Young's moduli average about 14% under the measured ones, so the speeds are probably a little low.", "longitudinal_and_transverse_speeds_km_per_s": [2.95, 1.65], "at_300_k_w_per_m_k": 0.36, "at_high_temperature_w_per_m_k": 0.37}, "thermodynamics": {"method": "Our harmonic sums over the same r²SCAN+rVV10 modes of our DFT code, at constant volume.", "known_error": "They weren't checked against measurements. They leave out anharmonicity, expansion, the glass transition and the configurational entropy.", "heat_capacity_j_per_g_k": {"100 K": 0.199, "150 K": 0.239, "200 K": 0.261, "250 K": 0.274, "300 K": 0.282, "400 K": 0.292, "500 K": 0.297, "600 K": 0.299}, "vibrational_entropy_at_300_k_j_per_k_and_mole_of_atoms": 38.2, "zero_point_energy_mev_per_atom": 32.0}, "vibrations": {"method": "Our sums over the same harmonic r²SCAN+rVV10 modes and Allen–Feldman diffusivities of our DFT code, with the cells pooled. A participation ratio is 1 where all atoms share a mode's energy equally.", "known_error": "They weren't checked against measurements. In four cells of various glasses, VASP's wavenumbers agreed within about 5 cm⁻¹ (root mean square). So small a cell describes the lowest band poorly, and overstates a localised mode's participation ratio.", "columns": ["per cent of the modes", "their mean diffusivity in mm²/s", "per cent of the conductivity at 300 K", "their mean participation ratio at Γ"], "by_wavenumber_per_cm": {"0 to 50": [13.2, 0.322, 39.2, 0.37], "50 to 100": [22.4, 0.188, 38.4, 0.41], "100 to 150": [19.7, 0.078, 13.8, 0.28], "150 to 200": [17.7, 0.037, 5.8, 0.19], "200 to 250": [5.6, 0.02, 1.0, 0.11], "250 to 300": [4.1, 0.014, 0.5, 0.06], "300 to 350": [5.4, 0.018, 0.7, 0.08], "350 to 400": [3.9, 0.011, 0.3, 0.08], "400 to 450": [2.1, 0.004, 0.0, 0.06], "450 to 500": [1.4, 0.005, 0.0, 0.05], "500 to 550": [2.1, 0.011, 0.1, 0.05], "550 to 600": [2.0, 0.008, 0.1, 0.06], "600 to 650": [0.3, 0.0, 0.0, 0.04]}}, "notes_on_the_results": {"caution": ["Some or all of this glass's cells have partly unmixed, into domains about as wide as a cell. So the values can depend on the cell's size, and needn't be a uniform glass's."]}, "run_times": ["r²SCAN+rVV10 relaxation, perturbation theory and Allen–Feldman sums in our DFT code, 6 runs (98 to 102 atoms): 2,346 to 2,882 s each on 16 vCPUs (AMD EPYC).", "r²SCAN+rVV10 relaxation, perturbation theory with a field and Allen–Feldman sums in our DFT code (98 atoms): 2,475 s on 16 vCPUs (AMD EPYC)."]}